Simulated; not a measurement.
{"formula": "Cs2PtBrCl5", "space_group": "I4mm", "property": "effective masses", "method": {"name": "r²SCAN+rVV10 without spin–orbit coupling or phonons, as the bare bands' conductivity masses, averaged over each edge's carriers at 300 K", "program": "The DFT code and BoltzTraP2 26.3.1"}, "notes": ["A carrier's mass is the harmonic mean over directions.", "The distance to the next band is the least at one k-point, among the states within 0.1 eV of the edge.", "Spin–orbit coupling on its heavy atoms can change the masses markedly.", "Spin–orbit coupling splits a degenerate valence top, and can make the holes' density-of-states mass lighter.", "Coordinates of k are in the reciprocal axes of the conventional cell.", "The remaining notes are on the crystal's structure and ground state.", "In our tests on compounds of Rh, Ir, Pd, Pt or Au with oxygen or a halogen, the gap in r²SCAN+rVV10 was typically 30 to 50% narrower than HSE06's, which may itself be too wide.", "With spin–orbit coupling a gap in r²SCAN+rVV10 is usually too narrow, so it needn't be nearer the real one than the gap without."], "caution": "Some of these results are doubtful; see the notes after them.", "values": {"electron_mass_mₑ": 0.8, "electron_masses_by_direction_mₑ": {"in the ab plane": 0.93, "along c": 0.62}, "electron_density_of_states_mass_mₑ": 0.89, "effective_density_of_conduction_states_at_300_K_per_cm3": 2.1e+19, "conduction_bottom_at": "zone-boundary point k = (0, 0, 1)", "distance_to_the_next_conduction_band_eV": 0.71, "hole_mass_mₑ": 4.6, "hole_masses_by_direction_mₑ": {"in the ab plane": 4.8, "along c": 4.2}, "hole_density_of_states_mass_mₑ": 7.6, "effective_density_of_valence_states_at_300_K_per_cm3": 5.2e+20, "valence_top_at": "zone-boundary point k = (0, 0, 1)", "distance_to_the_next_valence_band_eV": 0.0}, "structure": {"cell": {"a": 7.295, "c": 10.033}, "sites": [["Cs", "4b", 0, 0.5, 0], ["Pt", "2a", 0, 0, 0.2499], ["Br", "2a", 0, 0, 0.0034], ["Cl", "2a", 0, 0, 0.4844], ["Cl", "8c", 0.2267, 0.2267, 0.25]], "relaxed_in": "r²SCAN+rVV10", "starting_structure": "a calculated one from the Alexandria database"}, "ground_state": {"method": "r²SCAN+rVV10", "program": "dft", "energy_above_hull_meV_per_atom": 3, "magnetic_order": "none"}, "notes_on_the_results": {"notes": ["Two bands meet at the valence top, to within 5 meV.", "HSE06 puts the valence top at Γ, so the holes' masses may differ from these."], "on_the_method": {"known_error": "We have no test on bands as narrow as its holes', whose masses depend strongly on the functional, and whose real carriers often hop as small polarons."}}, "run_times": {"this_property": ["r²SCAN+rVV10 single point with band energies (9 atoms, 75 k-points, bands at 27 k-points): 12 s on 4 vCPUs (AMD EPYC).", "r²SCAN+rVV10 single point with band energies, 4 runs (9 atoms, 75 k-points): from 11 s (bands at 150 k-points) to 33 s (bands at 320 k-points) on 16 vCPUs, summing to 82 s.", "BoltzTraP2, band interpolation and Boltzmann transport (9 atoms, 8 bands, 316 irreducible k-points): 6 s on 4 vCPUs (Intel Xeon).", "Together these used 23 vCPU-minutes."]}}